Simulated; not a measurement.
{"formula": "La3Fe2O10", "space_group": "C2/m", "property": "surface energy and work function", "of": {"face": "(0 0 1)", "terminations": ["2 O, with Fe at 0.15 Å beneath it as cut", "O, with O at 1.21 Å and 2 La at 1.42 Å beneath it as cut"]}, "method": {"name": "r²SCAN on a slab", "program": "dft", "known_error": "In our r²SCAN tests on four faces of Fe and Ni, work functions were 0.25 to 1.0 eV too low, and Fe's mean surface energy matched measurement; other magnets' are untested."}, "notes": ["The slab was started in the crystal's magnetic order, and no other was tried at the face.", "The surface stress is rough: in our test on one face of a metal, it went from 0.8 to 1.9 N/m with the mesh and the thickness.", "The moments are sizes, for each element's outermost atoms, however deep those lie. Each is within a sphere whose radius is about 0.4 of its atom's shortest bond, so a change in that bond at the face changes the value by that alone.", "The cut breaks 16.8 La–O (2.38 to 2.67 Å) and 6.7 Fe–O (1.81 to 1.82 Å) bonds per nm², for the two new faces together.", "The slab's two sides differ, so its energy and stress are their means, and any pair of numbers is in the order of the terminations.", "The slab's atoms weren't shaken in DFT, so any distortion that orders the orbitals at the face may have been missed. In our tests with a U on six faces whose ions have a choice of orbitals, shaking lowered two surface energies, by 12 and 23%.", "The slab is bare and stoichiometric. A learned potential (PET-OMat) chose its cut and starting positions, from which r²SCAN relaxed it, with its middle held. A reconstruction may have been missed, and no other thickness was tried.", "The remaining notes are on the crystal's structure and ground state.", "Without a U, r²SCAN can turn an insulating oxide or halide with moments into a metal.", "r²SCAN can give a metal moments that are too large, or that the real one lacks, and can choose the wrong order."], "caution": "Some of these results are doubtful; see the notes after them.", "values": {"mean_surface_energy_J_per_m2": 0.83, "work_function_eV": null, "mean_tensile_surface_stress_averaged_over_directions_N_per_m": 1.1, "outer_atoms_move_out_from_slab_middle_A": [{"O": {"least": 0.26, "greatest": 1.23}}, {"O": -0.29}], "moment_within_spheres_of_topmost_atoms_μB": [{"Fe": 1.21}, {"Fe": 2.24}], "their_moment_within_spheres_in_the_crystal_μB": [{"Fe": 2.24}, {"Fe": 2.24}]}, "structure": {"cell": {"a": 7.692, "b": 7.735, "c": 7.1, "beta": 114.95}, "sites": [["La", "2a", 0, 0, 0], ["La", "4h", 0, 0.2506, 0.5], ["Fe", "4i", 0.3521, 0, 0.8017], ["O", "4i", 0.0953, 0, 0.721], ["O", "4i", 0.3217, 0, 0.5332], ["O", "4i", 0.3799, 0, 0.0765], ["O", "8j", 0.1492, 0.2639, 0.2216]], "relaxed_in": "r²SCAN", "starting_structure": "a guess, made by putting other elements into another crystal's structure, and relaxing or resizing it with learned potentials", "slab": {"atoms": 30, "thickness_A": 12.9, "surface_cell": {"a": 5.45, "b": 5.45, "gamma": 89.7}}}, "ground_state": {"method": "r²SCAN", "program": "dft", "energy_above_hull_meV_per_atom": 41, "magnetic_order": "ferromagnetic"}, "notes_on_the_results": {"notes": ["The crystal has next to no gap, but the slab has one of 0.26 eV, and its Fermi level is taken at the middle of that. So its levels are unreliable, and aren't given as values.", "Relaxing forms new O–O bonds of 1.48 Å.", "It moves O atoms by up to 1.9 Å, so the values are of a face that has rearranged, and may no longer end as it was cut.", "In r²SCAN+U (U = 2.5 eV on Fe) the crystal is a metal. Here it's relaxed and cut without the U, which our slabs keep only for closed shells, or for magnets with a clear gap. The slab's d or f electrons may still have settled in other orbitals than the crystal's, which isn't checked directly."]}, "run_times": {"this_property": ["The learned potential PET-OMat, first guess at the structure, which DFT may not use (15 atoms): 10 s on 4 vCPUs (AMD EPYC).", "The learned potential PET-OMat, screening and relaxations of candidate slabs, 3 runs (at most 96 atoms): from 3.2 min (1 face) to 11 min (14 faces) on 16 vCPUs (AMD EPYC), summing to 18 min.", "r²SCAN relaxation in a fixed cell, 3 runs (spin-polarised, cell with vacuum): from 7.0 min (30 atoms, 42 k-points, 12 steps) to 8.5 min (30 atoms, 49 k-points, 12 steps) on 16 vCPUs (Intel Xeon), summing to 24 min.", "r²SCAN single point, 6 runs (spin-polarised): from 50 s (15 atoms, 1,280 k-points) to 5.3 min (30 atoms, 100 k-points, cell with vacuum) on 16 vCPUs, summing to 18 min.", "r²SCAN single point with band energies, 3 runs (spin-polarised, cell with vacuum): from 4.5 min (30 atoms, 100 k-points, bands at 38 k-points) to 13 min (60 atoms, 64 k-points, bands at 20 k-points) on 16 vCPUs (Intel Xeon), summing to 24 min.", "Together these used 22 vCPU-hours.", "These runs were for 3 cuts of its faces together."]}}